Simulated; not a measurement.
{"formula": "FeHf4S8", "space_group": "C2/m", "property": "magnetic ground state among collinear orders", "method": {"name": "r²SCAN", "program": "dft", "known_error": "On metals of V to Ni other than oxides and halides in our tests, it told rightly whether a magnet has a net moment or is an antiferromagnet in 82 of 96, made strong magnets' net moments 14% too large on average, and gave moments to 13 of 22 that have no magnetic order. Its competing phases and elements may have used any of our builds. Put on one zero, their energies agreed within 0.13 meV per atom in nine of ten, but about one magnetic run in fifty ended in another state."}, "notes": ["The moments are spins alone, and a site's is that within a sphere whose radius is about 0.4 of its atom's shortest bond.", "A label such as Hf2 counts that element's sites, in the structure's order.", "The values with spin–orbit coupling rest on a further run, with no atom moved and the spins started along c. All the others leave it out.", "Plain r²SCAN's moments in the antiferromagnetic metals that we tested were about right where the measured ones are large, but 1 to 2 μB too high where those are about 2 μB or less. Plain r²SCAN also gives moments, small or large, to many metals that have no magnetic order.", "Without a U, r²SCAN can turn an insulating sulfide or selenide with moments into a metal, as r²SCAN did GaV₄S₈ in our tests, though most such metals had no gap in HSE06 either.", "r²SCAN puts the magnetic metals Cr, Fe and Co too low in energy beside many of their compounds, so this crystal's energy above the hull may be too high."], "caution": "Some of these results are doubtful; see the notes after them.", "structure": {"cell": {"a": 11.751, "b": 7.212, "c": 8.59, "beta": 133.45}, "sites": [["Fe", "2a", 0, 0, 0], ["Hf", "4h", 0, 0.2444, 0.5], ["Hf", "4i", 0.2528, 0, 0.9962], ["S", "4i", 0.2092, 0, 0.6647], ["S", "4i", 0.2919, 0, 0.3289], ["S", "8j", 0.039, 0.246, 0.8329]], "relaxed_in": "r²SCAN", "starting_structure": "a calculated one from the Materials Project"}, "values": {"magnetic_order": "antiferromagnetic", "kind_of_order_is_decided_in_this_method": true, "net_moment_μB_per_formula_unit": 0.0, "site_moments_μB": {"Fe": [2.99, -2.99], "Hf2": [0.04, -0.04]}, "with_spin_orbit": {"sizes_of_spin_moments_μB": {"Fe": 2.99}}, "without_it_on_the_same_k_points": {"sizes_of_spin_moments_μB": {"Fe": 2.99}}, "list_of_orders": [{"order": "the ground state's order (spins opposed in half of the Fe–Fe pairs at 6.90 Å and 2/3 at 7.21 Å)", "energy_meV_per_magnetic_atom": -8.4}, {"order": "spins opposed in none of the Fe–Fe pairs at 6.90 Å and 2/3 at 7.21 Å", "energy_meV_per_magnetic_atom": -1.0}, {"order": "parallel spins", "energy_meV_per_magnetic_atom": 0}, {"order": "spins opposed in all of the Fe–Fe pairs at 6.90 Å and none at 7.21 Å", "energy_meV_per_magnetic_atom": 0.6}]}, "ground_state": {"method": "r²SCAN", "program": "dft", "energy_above_hull_meV_per_atom": 58}, "notes_on_the_results": {"notes": ["By their coarse meshes of k-points, the list's energies can be several meV off.", "Spins are opposed in half of the Fe–Fe pairs at 6.89 Å and in 2/3 at 7.21 Å. The spins form alternating (110) layers, 5.5 Å apart. With its spins parallel, the net moment is 2.88 μB per formula unit, which counts the spin outside the spheres too.", "This is the lowest state found from six collinear starts. The list's distances and energies, per Fe, are from rougher runs with fewer k-points, on the structure relaxed from parallel spins. With the two compared states relaxed and with the full k-points, this state lies 6.1 meV per Fe below parallel spins. The list leaves out further states, from +8.8 up."]}}